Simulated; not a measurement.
{"formula": "Y2MnPt3Ga4", "space_group": "P-4m2", "property": "relaxed structure and formation energy", "method": {"name": "r²SCAN", "program": "dft", "known_error": "On magnetic metals in our tests, it missed measured formation enthalpies by 0.08 eV per atom and volumes by 2% on average. Its competing phases and elements may have used any of our builds. Put on one zero, their energies agreed within 0.13 meV per atom in nine of ten, but about one magnetic run in fifty ended in another state."}, "notes": ["A learned potential took the relaxation's first steps, and DFT finished it. No distortion of lower symmetry was looked for, except any that an order of spins or orbitals brings, so the crystal may be unstable against one.", "The values with spin–orbit coupling rest on a further run, with no atom moved and the spins started along c. All the others leave it out.", "The hull is built from a list of measured and predicted phases of these elements, in the same method. Most of those were relaxed by a learned potential and then loosely by DFT, which in a few left the potential's cell as it was.", "In our tests the cohesive energies of 22 transition metals missed by 0.4 eV per atom on average, and a compound carries its elements' errors in proportion.", "The states at the Fermi level are averaged over about 0.1 eV.", "A label such as Pt1 counts that element's sites, in the structure's order.", "Our list of phases has no other structure of this formula, so none was compared.", "r²SCAN can give a metal moments that are too large, or that the real one lacks, and can choose the wrong order."], "values": {"formation_energy_eV_per_atom": -0.934, "energy_above_hull_meV_per_atom": 31, "cohesive_energy_eV_per_atom": 4.92, "band_gap_eV": 0.0, "states_at_fermi_level_per_eV_per_atom": 0.56, "unenhanced_sommerfeld_coefficient_mJ_per_K2_per_mol_of_atoms": 1.31, "density_g_per_cm3": 9.94, "volume_Å3_per_atom": 18.32, "magnetic_order": "antiferromagnetic", "kind_of_order_is_decided_in_this_method": true, "net_moment_μB_per_formula_unit": 0.0, "formation_energy_with_spin_orbit_eV_per_atom": -0.925, "band_gap_with_spin_orbit_eV": 0.0, "states_at_fermi_level_with_spin_orbit_per_eV_per_atom": 0.54, "dimensions_of_bonding": 3, "is_polar": false, "nearest_neighbours_Å": {"Pt–Ga": 2.46, "Mn–Ga": 2.55, "Y–Pt": 3.14}, "neighbours": {"Y": "6 Pt (4 at 3.14 and 2 at 3.44 Å), 8 Ga (4 at 3.14 and 4 at 3.41 Å) and 2 Mn at 3.44 Å", "Mn": "4 Ga at 2.55 Å, 4 Pt at 2.89 Å and 4 Y at 3.44 Å [distorted cuboctahedron]", "Pt1": "4 Ga at 2.55 Å, 4 Mn at 2.89 Å and 4 Y at 3.44 Å [distorted cuboctahedron]", "Pt2": "5 Ga (1 at 2.46 and 4 at 2.54 Å) and 4 Y at 3.14 Å", "Ga1 and Ga2": "4 Pt at 2.54 Å, 4 Ga at 2.89 Å and 4 Y at 3.41 Å [distorted cuboctahedron]", "Ga3": "3 Pt (1 at 2.46 and 2 at 2.55 Å), 2 Mn at 2.55 Å and 4 Y at 3.14 Å"}, "lowest_mixture_of_other_formulas": [{"formula": "YPtGa2", "space_group": "Cmcm", "share_of_atoms": 0.8, "formation_energy_eV_per_atom": -1.015, "structure_is_by_analogy": true}, {"formula": "MnPt", "space_group": "P4/mmm", "share_of_atoms": 0.2, "formation_energy_eV_per_atom": -0.76, "structure_is_from": "the Materials Project"}], "energy_above_that_mixture_meV_per_atom": 31}, "structure": {"cell": {"a": 4.083, "c": 10.992}, "sites": [["Y", "2g", 0, 0.5, 0.2518], ["Mn", "1a", 0, 0, 0], ["Pt", "1b", 0.5, 0.5, 0], ["Pt", "2g", 0, 0.5, 0.6369], ["Ga", "1c", 0.5, 0.5, 0.5], ["Ga", "1d", 0, 0, 0.5], ["Ga", "2g", 0, 0.5, 0.8607]], "relaxed_in": "r²SCAN", "before_relaxation": {"source": "a calculated one from the Alexandria database", "space_group": "P-4m2", "cell": {"a": 4.044, "c": 11.307}, "sites": [["Y", "2g", 0, 0.5, 0.2445], ["Mn", "1a", 0, 0, 0], ["Pt", "1b", 0.5, 0.5, 0], ["Pt", "2g", 0, 0.5, 0.6424], ["Ga", "1c", 0.5, 0.5, 0.5], ["Ga", "1d", 0, 0, 0.5], ["Ga", "2g", 0, 0.5, 0.8637]]}}, "notes_on_the_results": {"notes": ["The formation energy is relative to hcp Y (ferromagnetic in r²SCAN, unlike the real metal; the moments lower that metal by about 40 meV per Y atom), antiferromagnetic δ-Mn (lower in r²SCAN than its usual form), fcc Pt and α-Ga."]}, "run_times": {"relaxation_and_ground_state": ["The learned potential PET-OMat, first guess at the structure, which DFT may not use (10 atoms): 14 s on 4 vCPUs (Intel Xeon).", "r²SCAN single point, 5 runs (10 atoms, spin-polarised): from 16 s (50 k-points) to 26 s (256 k-points, light settings) on 4 vCPUs (AMD EPYC), summing to 1.8 min.", "r²SCAN single point, 8 runs (spin-polarised): from 16 s (20 atoms, 98 k-points, light settings) to 55 s (20 atoms, 270 k-points) on 16 vCPUs (AMD EPYC), summing to 3.1 min.", "r²SCAN relaxation, 2 runs (spin-polarised): 22 s (10 atoms, 196 k-points, 6 steps) and 43 s (20 atoms, 120 k-points, 4 steps) on 16 vCPUs (AMD EPYC).", "r²SCAN single point with band energies (20 atoms, 270 k-points, bands at 140 k-points, spin-polarised): 94 s on 16 vCPUs (AMD EPYC).", "r²SCAN single point with density of states (20 atoms, 72 k-points, 576-point k-mesh for the density of states, spin-polarised): 62 s on 16 vCPUs (AMD EPYC).", "r²SCAN+SOC single point with density of states (20 atoms, 72 k-points, 576-point k-mesh for the density of states): 2.4 min on 16 vCPUs (AMD EPYC).", "Together these used 2.6 vCPU-hours."]}}